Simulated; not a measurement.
{"formula": "PbCuPuS3", "space_group": "P2_1/m", "property": "electric field gradients and quadrupole couplings", "method": {"name": "r²SCAN", "program": "dft", "known_error": "In our tests on 74 crystals, none a known magnet or with a U, 83 quadrupole couplings lay typically 10% from the measured ones, but small ones can be far off, and in four salts with nearly degenerate d orbitals Fe's Mössbauer splittings were mostly 1.6 to 3 times too large."}, "notes": ["The gradients are for atoms at rest. Vzz is the tensor's principal value of largest size. A coupling is the size of eQVzz/h, for the isotope's tabulated quadrupole moment Q (Stone, IAEA, INDC(NDS)-0833, 2021). A site's number counts its element's sites in the structure's order.", "Spin–orbit coupling is left out, which can move the gradients at and beside Pb and Pu. In our tests it moved some heavy elements' by next to nothing, and Bi's in Bi₂Se₃ by over half.", "We haven't compared a gradient at Pb with measurement, so the known error doesn't cover it.", "The gradients are those of the magnetic state, whose order, uneven filling of the orbitals or slight distortion can give a site a gradient or an asymmetry that the structure's symmetry forbids. Where it makes a site's atoms differ, the largest is given. An NQR line leaves out the hyperfine field of that order, which would split it.", "The remaining notes are on the crystal's structure and ground state.", "A partly filled 5f shell has several states in r²SCAN, and a calculation can end in one that is up to 0.1 eV per atom above the lowest, with another gap and another ranking of the magnetic orders. An order of the 5f electrons can distort a crystal far more here than it really does: in our tests it strained a cubic one by 3.5%.", "r²SCAN puts the filled 5f levels of plutonium too high and the empty ones too low, so the real gap may be much wider than r²SCAN's.", "The ground state's two gaps alone don't show whether spin–orbit coupling has inverted the bands.", "With spin–orbit coupling a gap in r²SCAN is usually too narrow, unless the bands are inverted, so it needn't be nearer the real one than the gap without.", "r²SCAN can choose the wrong magnetic order, or give one to a crystal that really has none."], "caution": "Some of these results are doubtful; see the notes after them.", "values": {"sites": {"Pb": {"Vzz_1e21_V_per_m2": -10.2, "asymmetry": 0.32}, "Cu": {"Vzz_1e21_V_per_m2": -1.16, "asymmetry": 0.64, "Vzz_axis": "along b", "isotope": "63Cu", "quadrupole_coupling_size_MHz": 6.15, "highest_NQR_line_MHz": 3.28}, "Pu": {"Vzz_1e21_V_per_m2": null}, "S1": {"Vzz_1e21_V_per_m2": -5.71, "asymmetry": 0.75, "isotope": "33S", "quadrupole_coupling_size_MHz": 9.59, "highest_NQR_line_MHz": 5.22}, "S2": {"Vzz_1e21_V_per_m2": -2.97, "asymmetry": 0.98, "isotope": "33S", "quadrupole_coupling_size_MHz": 4.99, "highest_NQR_line_MHz": 2.87}}}, "structure": {"cell": {"a": 4.001, "b": 10.538, "c": 6.78, "beta": 107.04}, "sites": [["Pb", "2e", 0.3144, 0.25, 0.4896], ["Cu", "2e", 0.5284, 0.25, 0.0572], ["Pu", "2a", 0, 0, 0], ["S", "2e", 0.9225, 0.25, 0.8544], ["S", "4f", 0.365, 0.5752, 0.7256]], "relaxed_in": "r²SCAN", "starting_structure": "a calculated one from the Alexandria database"}, "ground_state": {"method": "r²SCAN", "program": "dft", "energy_above_hull_meV_per_atom": 15, "magnetic_order": "ferromagnetic", "kind_of_order_is_decided_in_this_method": false}, "notes_on_the_results": {"notes": ["In 10²¹ V/m², Vzz comes out as +16.4 (asymmetry 0.77) at Pu. That isn't given as a value, since the f shell may be partly filled, and this calculation can't be relied on for which of its orbitals are filled.", "By Löwdin's projections, Cu's d orbitals hold 9.75 electrons, and dxy + dx²−y² − (dxz + dyz)/2 − dz² is +0.03, with z along the axis of Vzz. These counts move charge from anions to cations, so they compare only between sites with like neighbours, and to about 0.03 electron. A positive imbalance makes Vzz more positive, but uneven p orbitals, which aren't counted, often outweigh it.", "Where the asymmetry is near 1, Vzz's sign and axis say little.", "The remaining notes are on the crystal's structure and ground state.", "The crystal's relaxation began in space group Cmcm with 12 atoms in the primitive cell, and didn't keep that symmetry.", "The ground state's moments on plutonium are the spins alone, without the orbital moments that spin–orbit coupling brings. The real moments on plutonium, and their order, may be quite different, or they may vanish.", "The magnetic order is undecided, since an order that lay near or below parallel spins in rougher runs has no final run on this structure.", "The gap depends on the magnetic order: on the k-points of the final runs in r²SCAN, an order with opposed spins at +6.6 meV per Pu has a gap about 0.3 eV wider than the given order's."]}, "run_times": {"this_property": ["r²SCAN single point with electric field gradients (24 atoms, 96 k-points, spin-polarised): 4.7 min on 16 vCPUs (Intel Xeon).", "r²SCAN single point (24 atoms, 96 k-points, spin-polarised): 6.2 min on 16 vCPUs (Intel Xeon).", "Together these used 2.9 vCPU-hours."]}}